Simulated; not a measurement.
{"formula": "SrCaLa2Ru", "space_group": "P4/mmm", "property": "electric field gradients and quadrupole couplings", "method": {"name": "r²SCAN", "program": "dft", "known_error": "In our tests on 74 crystals, 83 quadrupole couplings of various elements lay typically 10% from the measured ones, and within 25% four times in five, though small ones can be far off."}, "notes": ["The gradients are for atoms at rest. Vzz is the tensor's principal value of largest size. A coupling is the size of eQVzz/h, for the isotope's tabulated quadrupole moment Q (Stone, IAEA, INDC(NDS)-0833, 2021)."], "caution": "Some of these results are doubtful; see the notes after them.", "values": {"sites": {"Sr": {"Vzz_1e21_V_per_m2": -0.42, "asymmetry": 0.0, "isotope": "87Sr", "quadrupole_coupling_size_MHz": 3.07, "highest_NQR_line_MHz": 0.511}, "Ca": {"Vzz_1e21_V_per_m2": -5.58, "asymmetry": 0.0, "isotope": "43Ca", "quadrupole_coupling_size_MHz": 5.51, "highest_NQR_line_MHz": 1.18}, "La": {"Vzz_1e21_V_per_m2": 8.93, "asymmetry": 0.59, "Vzz_axis": "at right angles to c (towards a neighbouring Ru)", "isotope": "139La", "quadrupole_coupling_size_MHz": 44.5, "highest_NQR_line_MHz": 9.17}, "Ru": {"Vzz_1e21_V_per_m2": -11.4, "asymmetry": 0.0, "isotope": "101Ru", "quadrupole_coupling_size_MHz": 127, "highest_NQR_line_MHz": 38.2}}}, "structure": {"cell": {"a": 5.493, "c": 6.084}, "sites": [["Sr", "1a", 0, 0, 0], ["Ca", "1c", 0.5, 0.5, 0], ["La", "2e", 0, 0.5, 0.5], ["Ru", "1d", 0.5, 0.5, 0.5]], "relaxed_in": "r²SCAN", "starting_structure": "a calculated one from the Alexandria database"}, "ground_state": {"method": "r²SCAN", "program": "dft", "energy_above_hull_meV_per_atom": 58, "magnetic_order": "none"}, "notes_on_the_results": {"notes": ["At Sr, Ca and Ru, a coarser mesh of k-points may change the gradient by up to a quarter, or by 0.04 × 10²¹ V/m² where it is small."]}, "run_times": {"this_property": ["r²SCAN single point with electric field gradients, 2 runs (5 atoms): 18 s (1,008 k-points) and 30 s (2,178 k-points) on 4 vCPUs (AMD EPYC)."]}}